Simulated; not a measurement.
{"formula": "C16H24N6O8", "space_group": "P-1", "property": "electric field gradients and quadrupole couplings", "method": {"name": "r²SCAN+rVV10", "program": "dft", "known_error": "In our tests on 74 crystals, 83 quadrupole couplings of various elements lay typically 10% from the measured ones, and within 25% four times in five, though small ones can be far off."}, "notes": ["The gradients are for atoms at rest. Vzz is the tensor's principal value of largest size. A coupling is the size of eQVzz/h, for the isotope's tabulated quadrupole moment Q (Stone, IAEA, INDC(NDS)-0833, 2021). A site's number counts its element's sites in the structure's order.", "Our tests had no ²H, and no ¹⁴N in a molecule. Where water or a CH₃, NH₃ or NH₄ group turns, a measured coupling is an average, and can be far smaller.", "The remaining notes are on the crystal's structure and ground state.", "In a crystal of molecules, the gap in r²SCAN+rVV10 was typically 35 to 45% narrower than by G₀W₀ in our tests."], "caution": "Some of these results are doubtful; see the notes after them.", "structure": {"cell": {"a": 4.465, "b": 9.26, "c": 11.164, "alpha": 78.4, "beta": 84.73, "gamma": 87.23}, "sites": [["C", "2i", 0.052, 0.0938, 0.2569], ["C", "2i", 0.0872, 0.0209, 0.0491], ["C", "2i", 0.1196, 0.9438, 0.8435], ["C", "2i", 0.2458, 0.5228, 0.1227], ["C", "2i", 0.3021, 0.2582, 0.5573], ["C", "2i", 0.3938, 0.352, 0.64], ["C", "2i", 0.4044, 0.6765, 0.2711], ["C", "2i", 0.4169, 0.549, 0.2211], ["H", "2i", 0.0491, 0.3845, 0.9864], ["H", "2i", 0.0459, 0.8183, 0.5835], ["H", "2i", 0.12, 0.5469, 0.5858], ["H", "2i", 0.1981, 0.1862, 0.22], ["H", "2i", 0.1886, 0.0005, 0.301], ["H", "2i", 0.224, 0.1165, 0.0086], ["H", "2i", 0.2454, 0.9303, 0.0812], ["H", "2i", 0.2629, 0.0376, 0.8047], ["H", "2i", 0.2695, 0.8499, 0.8774], ["H", "2i", 0.2861, 0.9496, 0.5996], ["H", "2i", 0.2648, 0.7742, 0.2476], ["H", "2i", 0.2989, 0.7751, 0.6828], ["O", "2i", 0.0766, 0.6376, 0.0787], ["O", "2i", 0.105, 0.3113, 0.485], ["O", "2i", 0.2595, 0.4055, 0.0857], ["O", "2i", 0.4263, 0.1328, 0.5662], ["N", "2i", 0.16, 0.8614, 0.6455], ["N", "2i", 0.2769, 0.4897, 0.6413], ["N", "2i", 0.3873, 0.5526, 0.724]], "relaxed_in": "r²SCAN+rVV10", "starting_structure": "a measured one from the Crystallography Open Database"}, "values": {"sites": {"C1": {"Vzz_1e21_V_per_m2": 3.68, "asymmetry": 0.21}, "C2": {"Vzz_1e21_V_per_m2": -0.53, "asymmetry": 0.63}, "C3": {"Vzz_1e21_V_per_m2": 0.62, "asymmetry": 0.85}, "C4": {"Vzz_1e21_V_per_m2": 3.6, "asymmetry": 0.78}, "C5": {"Vzz_1e21_V_per_m2": 3.33, "asymmetry": 0.14}, "C6": {"Vzz_1e21_V_per_m2": -2.29, "asymmetry": 0.05}, "C7": {"Vzz_1e21_V_per_m2": 2.23, "asymmetry": 0.17}, "C8": {"Vzz_1e21_V_per_m2": -1.17, "asymmetry": 0.35}, "H1": {"Vzz_1e21_V_per_m2": 2.19, "asymmetry": 0.18, "isotope": "2H", "quadrupole_coupling_size_MHz": 0.151, "highest_NQR_line_MHz": 0.12}, "H2": {"Vzz_1e21_V_per_m2": 2.29, "asymmetry": 0.04, "isotope": "2H", "quadrupole_coupling_size_MHz": 0.158, "highest_NQR_line_MHz": 0.12}, "H3": {"Vzz_1e21_V_per_m2": 2.59, "asymmetry": 0.18, "isotope": "2H", "quadrupole_coupling_size_MHz": 0.179, "highest_NQR_line_MHz": 0.142}, "H4": {"Vzz_1e21_V_per_m2": 2.62, "asymmetry": 0.07, "isotope": "2H", "quadrupole_coupling_size_MHz": 0.181, "highest_NQR_line_MHz": 0.139}, "H5": {"Vzz_1e21_V_per_m2": 2.6, "asymmetry": 0.07, "isotope": "2H", "quadrupole_coupling_size_MHz": 0.179, "highest_NQR_line_MHz": 0.138}, "H6": {"Vzz_1e21_V_per_m2": 2.71, "asymmetry": 0.03, "isotope": "2H", "quadrupole_coupling_size_MHz": 0.187, "highest_NQR_line_MHz": 0.142}, "H7": {"Vzz_1e21_V_per_m2": 2.74, "asymmetry": 0.04, "isotope": "2H", "quadrupole_coupling_size_MHz": 0.189, "highest_NQR_line_MHz": 0.144}, "H8": {"Vzz_1e21_V_per_m2": 2.68, "asymmetry": 0.02, "isotope": "2H", "quadrupole_coupling_size_MHz": 0.185, "highest_NQR_line_MHz": 0.14}, "H9": {"Vzz_1e21_V_per_m2": 2.65, "asymmetry": 0.04, "isotope": "2H", "quadrupole_coupling_size_MHz": 0.183, "highest_NQR_line_MHz": 0.139}, "H10": {"Vzz_1e21_V_per_m2": 2.63, "asymmetry": 0.02, "isotope": "2H", "quadrupole_coupling_size_MHz": 0.182, "highest_NQR_line_MHz": 0.137}, "H11": {"Vzz_1e21_V_per_m2": 3.06, "asymmetry": 0.03, "isotope": "2H", "quadrupole_coupling_size_MHz": 0.211, "highest_NQR_line_MHz": 0.16}, "H12": {"Vzz_1e21_V_per_m2": 2.84, "asymmetry": 0.04, "isotope": "2H", "quadrupole_coupling_size_MHz": 0.196, "highest_NQR_line_MHz": 0.149}, "O1": {"Vzz_1e21_V_per_m2": 12.5, "asymmetry": 0.16, "isotope": "17O", "quadrupole_coupling_size_MHz": 7.73, "highest_NQR_line_MHz": 2.31}, "O2": {"Vzz_1e21_V_per_m2": -11.6, "asymmetry": 0.76, "isotope": "17O", "quadrupole_coupling_size_MHz": 7.21, "highest_NQR_line_MHz": 1.98}, "O3": {"Vzz_1e21_V_per_m2": -12.4, "asymmetry": 0.49, "isotope": "17O", "quadrupole_coupling_size_MHz": 7.69, "highest_NQR_line_MHz": 2.21}, "O4": {"Vzz_1e21_V_per_m2": -13.5, "asymmetry": 0.46, "isotope": "17O", "quadrupole_coupling_size_MHz": 8.33, "highest_NQR_line_MHz": 2.41}, "N1": {"Vzz_1e21_V_per_m2": 2.31, "asymmetry": 0.51, "Vzz_axis": "towards a neighbouring C", "isotope": "14N", "quadrupole_coupling_size_MHz": 1.14, "highest_NQR_line_MHz": 1.0}, "N2": {"Vzz_1e21_V_per_m2": 5.13, "asymmetry": 0.59, "Vzz_axis": "at 74° to the line to its nearest atom, an H", "isotope": "14N", "quadrupole_coupling_size_MHz": 2.53, "highest_NQR_line_MHz": 2.27}, "N3": {"Vzz_1e21_V_per_m2": -8.56, "asymmetry": 0.62, "Vzz_axis": "at 68° to its shortest bond (to N)", "isotope": "14N", "quadrupole_coupling_size_MHz": 4.23, "highest_NQR_line_MHz": 3.83}}}, "ground_state": {"method": "r²SCAN+rVV10", "program": "dft", "energy_above_hull_meV_per_atom": 155, "magnetic_order": "none"}, "notes_on_the_results": {"notes": ["By Löwdin's projections, N1's p orbital along the axis of Vzz holds 1.27 electrons, and the two across it 1.41 each on average; N2's p orbital along the axis of Vzz holds 1.08 electrons, and the two across it 1.38 each on average; N3's p orbital along the axis of Vzz holds 1.53 electrons, and the two across it 1.12 each on average. These counts move charge from anions to cations, so they compare only between sites with like neighbours, and to about 0.03 electron. In our tests such counts followed large changes of a gradient, but not always those of about 10%.", "Where the asymmetry is near 1, Vzz's sign and axis say little."]}, "run_times": {"this_property": ["r²SCAN+rVV10 single point with electric field gradients (54 atoms, 96 k-points): 25 s on 16 vCPUs (AMD EPYC).", "r²SCAN+rVV10 single point (54 atoms, 96 k-points): 41 s on 16 vCPUs (AMD EPYC).", "Together these used 18 vCPU-minutes."]}}